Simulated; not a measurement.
{"material": "amorphous SiO₂/largely crystalline HfO₂ with an oxide layer of 75% Yb and 25% Be", "family": "dipole layers between amorphous silica and largely crystalline hafnia", "design": {"dopant": "Be", "codopant": "Yb", "share": 75}, "added_cations_1e14_per_cm2": {"Be": 1.81, "Yb": 5.44}, "method": "Learned potentials made this structure. NEP89 quenched the two films, and PET-MAD relaxed them, and then, with every mass set to 25 u, melted the middle of the stack at 5000 K, held it at 3200 K for 4.5 ps, cooled it to 1400 K in 9 ps and then to 100 K, and relaxed it. r²SCAN in VASP at 420 eV (PAW, Γ point, dipole correction) then relaxed it for up to 12 steps, towards 0.12 eV/Å. Atoms tagged 0 stayed where the potentials put them, and those tagged 2 moved as one body. A threshold shift is the vacuum step of a blank, which is the same stack with a layer of HfO₂, less this stack's. The learned potential is poor for open 4f shells, so it melted Lu in place of Yb, and only the DFT relaxation tells the two apart. There Yb is trivalent, with its 4f electrons held in the core, so their levels are left out of the gap. Our DFT code has no PAW file of Eu, Gd or Yb with 4f in the core, so VASP calculated these cells. The undoped ones are our DFT code's.", "check_against_measurements": "This method missed its check: for six elements, differences between mean shifts were 0.32 V off, where 0.25 was allowed and predicting no change gives 0.44. That supports a large change's direction, and not its size. The other quantities are unchecked. No measured shift was compared for Be. No measured shift was compared for Yb.", "limits": "There is no silicon channel, gate metal or fixed charge, and the layer was put at the interface by hand. The potentials have no explicit long-range electrostatics. PET-MAD's energies favour large dipoles more than r²SCAN's do, so it probably exaggerates differences between layers. The slab's free faces can set its gap. The melt's height is fixed by an assumed volume for each oxide, which the added thickness mostly repeats.", "note": "This is one small glass. Its step scatters from glass to glass by 0.6 to 1.2 V, depending on the layer, so only the mean of many is a prediction. A state's shares are of its weight inside VASP's PAW spheres, and another division would give other shares.", "zero_of_the_shifts": "The blank only adds HfO₂ to HfO₂, which should shift nothing, yet its vacuum step lies 0.26 ± 0.05 V from that of the stack with no layer, for an unknown cause. So the zero of these shifts is unsure by about that much, and those from the blank were mostly more negative than the measured ones.", "threshold_shift_of_all_cells_V": {"mean": -0.31, "standard_error": 0.082, "cells": 125, "mean_from_the_stack_with_no_layer": -0.051}, "r2SCAN": {"vacuum_step_hafnia_less_silica_eV": -2.059, "slab_gap_eV": 3.736, "highest_filled_state_shares": {"Si": 0.0, "O": 0.98, "Hf": 0.0, "Yb": 0.01, "Be": 0.0}, "lowest_empty_state_shares": {"Si": 0.0, "O": 0.14, "Hf": 0.83, "Yb": 0.03, "Be": 0.0}, "threshold_shift_V": 0.227, "largest_force_left_eV_per_angstrom": 0.249, "dopants": {"Be": {"effective_coordination_number": 3.38, "oxygen_bond_angstrom": 1.578, "share_of_its_oxygens_on_Si": 0.71, "share_of_its_oxygens_on_Hf": 0.14}, "Yb": {"effective_coordination_number": 5.98, "oxygen_bond_angstrom": 2.269, "share_of_its_oxygens_on_Si": 0.62, "share_of_its_oxygens_on_Hf": 0.48}}, "Si_O_Si_bridges": 37, "oxygens_on_one_Si": 22, "O_O_bonds": 0}, "structure_from_the_learned_potentials": {"cell_angstrom": [10.5, 10.5, 29.0], "elements": "Si O O O O Si O Si O O O O O O O O Si O O O O Si Si O Si Si Si Si O O O O O O O O O Si O O O Si Si O O O Si O Si Si Si Si O O Si O O O O O O O Si Si O O Si Si O Si O O Hf O O O Hf O O Hf O Hf Hf Hf O O O Hf Hf Hf O O O O O O O O O O O Hf O Hf Hf O O O Hf Hf O Hf O Hf O O O O O Hf Hf O O O O O Hf O O O O Hf Hf O Hf O O O O O O O Hf Hf Yb Yb O Yb Yb O Be O O O O O O Yb Be Yb O O O", "tags": "1111100110011010000000000111011101111111110010011001101101101011000000012121111111212112121212121221222211211111112122222122211122122111222212221111111111111111111", "positions_angstrom": [[3.805, 8.759, 11.516], [6.964, 2.131, 13.058], [6.926, 8.219, 13.882], [2.962, 7.671, 10.698], [4.09, 10.138, 10.65], [8.188, 0.898, 6.921], [1.486, 5.811, 5.272], [2.763, 10.189, 14.084], [2.352, 5.753, 12.284], [5.612, 6.841, 7.269], [10.018, 4.666, 8.531], [7.842, 1.799, 10.541], [0.835, 5.116, 14.177], [2.063, 1.444, 7.892], [8.91, 9.766, 10.428], [3.98, 1.221, 5.943], [5.26, 0.381, 6.514], [0.76, 6.857, 7.587], [5.217, 0.581, 8.115], [10.128, 4.132, 6.025], [8.543, 2.496, 7.248], [6.962, 6.324, 8.067], [1.515, 7.2, 6.181], [6.756, 0.891, 6.109], [4.861, 9.972, 9.223], [2.852, 6.044, 10.772], [9.202, 0.946, 10.403], [5.72, 7.242, 13.368], [9.312, 0.175, 5.947], [1.186, 0.047, 14.076], [6.136, 3.662, 11.31], [4.152, 5.195, 10.5], [3.102, 7.544, 6.395], [9.005, 10.046, 13.66], [3.774, 0.942, 13.9], [3.385, 9.533, 15.454], [6.306, 9.437, 9.809], [2.01, 4.487, 13.189], [1.283, 10.416, 10.23], [10.132, 1.546, 9.219], [6.562, 5.561, 9.403], [1.774, 2.759, 19.069], [1.259, 4.335, 5.986], [4.125, 8.691, 8.53], [1.582, 5.673, 9.844], [7.865, 5.227, 7.202], [2.407, 1.551, 6.262], [0.335, 7.615, 12.804], [0.362, 6.73, 14.114], [0.943, 5.465, 8.408], [9.067, 4.085, 7.28], [7.781, 9.18, 9.238], [8.146, 2.106, 15.686], [0.387, 9.993, 7.811], [7.69, 9.504, 14.455], [6.144, 5.691, 13.403], [1.448, 0.438, 5.566], [10.042, 1.246, 11.838], [1.825, 4.201, 18.318], [7.754, 7.709, 8.5], [1.221, 3.309, 12.344], [8.077, 10.421, 8.266], [7.496, 2.884, 11.722], [10.245, 2.681, 12.676], [0.643, 8.482, 5.629], [5.111, 9.277, 6.19], [0.287, 9.986, 6.188], [4.492, 8.036, 7.073], [2.027, 2.975, 5.528], [0.948, 0.635, 8.812], [1.867, 4.512, 7.489], [9.588, 3.341, 17.632], [8.334, 9.712, 22.189], [6.058, 1.397, 18.068], [4.454, 9.705, 23.676], [3.224, 6.416, 19.94], [9.934, 1.015, 19.586], [5.75, 9.352, 16.91], [8.486, 2.514, 20.024], [9.934, 7.744, 16.474], [3.721, 5.918, 16.736], [4.572, 8.045, 19.678], [0.5, 0.95, 23.286], [1.93, 9.846, 18.115], [7.219, 0.963, 21.906], [8.949, 6.222, 20.027], [9.362, 5.868, 17.246], [5.751, 0.958, 23.3], [4.503, 7.845, 16.259], [3.092, 6.196, 22.195], [3.286, 9.794, 20.028], [1.645, 9.698, 23.714], [0.727, 7.391, 18.308], [4.454, 6.2, 23.677], [0.466, 9.66, 16.777], [1.646, 6.195, 23.714], [7.228, 4.411, 16.353], [6.899, 6.212, 23.728], [1.649, 2.697, 23.713], [0.58, 9.741, 19.638], [4.504, 4.456, 21.712], [0.502, 7.949, 23.291], [4.5, 0.953, 21.714], [0.501, 4.448, 23.29], [9.413, 4.277, 19.484], [3.549, 0.588, 17.767], [4.457, 2.708, 23.669], [6.042, 7.04, 18.989], [7.635, 2.677, 17.592], [9.805, 8.08, 19.672], [0.479, 2.871, 20.056], [4.56, 0.867, 19.483], [1.199, 1.386, 18.318], [7.364, 6.093, 17.787], [9.747, 0.962, 21.702], [3.173, 2.449, 19.874], [9.751, 7.957, 21.707], [4.504, 7.948, 21.717], [9.704, 9.712, 23.66], [5.75, 4.458, 23.302], [8.337, 6.212, 22.195], [3.396, 3.991, 13.864], [7.222, 7.96, 21.91], [6.9, 2.709, 23.722], [6.896, 9.709, 23.719], [8.564, 9.749, 20.041], [2.39, 6.127, 18.176], [8.452, 9.234, 15.918], [1.973, 0.948, 21.898], [9.705, 6.206, 23.668], [5.846, 9.75, 19.622], [8.335, 2.712, 22.191], [3.09, 9.699, 22.197], [3.296, 8.187, 17.962], [7.287, 9.786, 18.17], [1.123, 7.398, 15.412], [9.748, 4.46, 21.706], [1.977, 7.947, 21.905], [7.222, 4.465, 21.911], [1.973, 4.448, 21.9], [8.684, 0.765, 17.946], [9.707, 2.708, 23.662], [5.753, 7.955, 23.304], [3.09, 2.7, 22.192], [9.922, 0.582, 15.375], [4.791, 2.599, 13.045], [8.459, 8.075, 18.117], [0.443, 9.604, 12.138], [5.304, 4.968, 15.228], [6.626, 0.221, 14.736], [5.638, 4.879, 10.366], [5.147, 8.029, 12.054], [5.533, 2.66, 15.07], [2.805, 9.266, 12.718], [9.37, 6.535, 14.812], [7.436, 4.372, 18.84], [10.189, 2.538, 14.286], [4.865, 0.693, 15.975], [6.996, 1.837, 14.617], [9.312, 4.322, 15.578], [4.436, 7.212, 14.393], [6.195, 6.72, 16.295], [8.948, 3.566, 12.145]]}, "structure_after_r2SCAN": {"cell_angstrom": [10.5, 10.5, 29.0], "elements": "Si O O O O Si O Si O O O O O O O O Si O O O O Si Si O Si Si Si Si O O O O O O O O O Si O O O Si Si O O O Si O Si Si Si Si O O Si O O O O O O O Si Si O O Si Si O Si O O Hf O O O Hf O O Hf O Hf Hf Hf O O O Hf Hf Hf O O O O O O O O O O O Hf O Hf Hf O O O Hf Hf O Hf O Hf O O O O O Hf Hf O O O O O Hf O O O O Hf Hf O Hf O O O O O O O Hf Hf Yb Yb O Yb Yb O Be O O O O O O Yb Be Yb O O O", "tags": "1111100110011010000000000111011101111111110010011001101101101011000000012121111111212112121212121221222211211111112122222122211122122111222212221111111111111111111", "positions_angstrom": [[3.543, 8.903, 11.407], [6.788, 2.273, 12.991], [6.66, 8.379, 13.675], [2.648, 7.826, 10.618], [4.017, 10.239, 10.575], [8.188, 0.898, 6.921], [1.486, 5.811, 5.272], [2.522, 10.406, 13.946], [2.225, 5.908, 12.274], [5.612, 6.841, 7.269], [10.018, 4.666, 8.531], [7.74, 1.841, 10.476], [0.76, 5.222, 14.236], [2.063, 1.444, 7.892], [8.879, 9.818, 10.433], [3.98, 1.221, 5.943], [5.26, 0.381, 6.514], [0.76, 6.857, 7.587], [5.217, 0.581, 8.115], [10.128, 4.132, 6.025], [8.543, 2.496, 7.248], [6.962, 6.324, 8.067], [1.515, 7.2, 6.181], [6.756, 0.891, 6.109], [4.861, 9.972, 9.223], [2.737, 6.195, 10.764], [9.128, 1.02, 10.34], [5.437, 7.37, 13.265], [9.312, 0.175, 5.947], [0.94, 0.242, 13.971], [5.968, 3.709, 11.198], [4.102, 5.449, 10.506], [3.102, 7.544, 6.395], [8.709, 10.254, 13.446], [3.514, 1.178, 13.785], [3.155, 9.714, 15.283], [6.295, 9.437, 9.826], [1.866, 4.638, 13.163], [1.242, 10.454, 10.249], [10.106, 1.555, 9.166], [6.547, 5.578, 9.405], [1.29, 3.064, 18.872], [1.259, 4.335, 5.986], [4.125, 8.691, 8.53], [1.524, 5.652, 9.859], [7.865, 5.227, 7.202], [2.407, 1.551, 6.262], [0.379, 7.867, 13.21], [0.308, 6.797, 14.364], [0.943, 5.465, 8.408], [9.067, 4.085, 7.28], [7.769, 9.182, 9.24], [7.876, 2.322, 15.62], [0.387, 9.993, 7.811], [7.417, 9.664, 14.262], [5.852, 5.812, 13.338], [1.448, 0.438, 5.566], [9.957, 1.388, 11.766], [1.392, 4.475, 18.065], [7.754, 7.709, 8.5], [1.049, 3.49, 12.317], [8.077, 10.421, 8.266], [7.34, 2.953, 11.624], [10.071, 2.836, 12.592], [0.643, 8.482, 5.629], [5.111, 9.277, 6.19], [0.287, 9.986, 6.188], [4.492, 8.036, 7.073], [2.027, 2.975, 5.528], [0.948, 0.635, 8.812], [1.867, 4.512, 7.489], [9.131, 3.515, 17.591], [7.793, 9.993, 22.038], [5.594, 1.625, 17.978], [3.912, 9.986, 23.525], [2.67, 6.705, 19.726], [9.453, 1.349, 19.436], [5.403, 9.583, 16.808], [7.996, 2.796, 19.895], [9.53, 7.949, 16.487], [3.476, 6.127, 16.682], [3.99, 8.279, 19.528], [-0.041, 1.232, 23.136], [1.463, 10.092, 18.03], [6.678, 1.244, 21.755], [8.336, 6.531, 19.905], [8.941, 6.048, 17.34], [5.21, 1.239, 23.149], [4.213, 8.05, 16.172], [2.55, 6.477, 22.044], [2.73, 10.048, 19.883], [1.104, 9.979, 23.563], [0.259, 7.722, 18.326], [3.913, 6.481, 23.526], [0.132, 9.806, 16.592], [1.105, 6.476, 23.563], [6.883, 4.62, 16.274], [6.358, 6.493, 23.577], [1.108, 2.978, 23.562], [0.015, 10.071, 19.483], [3.963, 4.737, 21.561], [-0.039, 8.23, 23.14], [3.959, 1.234, 21.564], [-0.04, 4.729, 23.139], [8.909, 4.602, 19.35], [3.104, 0.793, 17.614], [3.916, 2.989, 23.518], [5.526, 7.42, 18.759], [7.186, 2.888, 17.5], [9.298, 8.375, 19.563], [0.005, 3.2, 19.879], [4.036, 1.134, 19.339], [0.73, 1.654, 18.163], [6.932, 6.362, 17.73], [9.206, 1.244, 21.552], [2.662, 2.718, 19.718], [9.21, 8.238, 21.556], [3.963, 8.229, 21.566], [9.163, 9.993, 23.51], [5.209, 4.739, 23.151], [7.796, 6.493, 22.044], [3.252, 4.144, 13.837], [6.681, 8.241, 21.759], [6.359, 2.99, 23.571], [6.355, 9.99, 23.568], [8.015, 9.992, 19.953], [1.904, 6.422, 17.839], [8.239, 9.338, 15.661], [1.432, 1.229, 21.748], [9.164, 6.487, 23.517], [5.267, 10.022, 19.554], [7.794, 2.994, 22.04], [2.549, 9.98, 22.046], [2.851, 8.456, 17.766], [6.763, 10.045, 18.203], [0.932, 7.209, 15.863], [9.207, 4.741, 21.555], [1.436, 8.228, 21.754], [6.68, 4.746, 21.76], [1.432, 4.729, 21.749], [8.179, 0.976, 17.873], [9.166, 2.989, 23.512], [5.212, 8.236, 23.153], [2.548, 2.981, 22.041], [9.624, 0.729, 15.181], [4.632, 2.778, 12.945], [8.011, 8.366, 17.967], [0.237, 9.691, 12.104], [4.991, 5.155, 15.171], [6.362, 0.371, 14.643], [5.541, 4.988, 10.33], [4.836, 8.088, 11.936], [5.309, 2.802, 15.002], [2.585, 9.477, 12.602], [9.242, 6.631, 14.876], [6.945, 4.612, 18.724], [9.925, 2.713, 14.199], [4.548, 0.88, 15.862], [6.751, 1.992, 14.553], [8.973, 4.43, 15.602], [4.173, 7.38, 14.32], [5.934, 6.955, 16.142], [8.777, 3.685, 12.007]]}, "run_times": ["melt and quench of 2 cells with the learned potential PET-MAD, 64 runs (163 atoms): 3,358 to 9,322 s each on 4 vCPUs (AMD EPYC).", "r²SCAN relaxation in VASP, 128 runs (163 atoms): 1,114 to 22,033 s each on 16 vCPUs (AMD EPYC, Intel Xeon).", "HSE06 single point in VASP, 4 runs (163 atoms): 1,211 to 2,397 s each on 16 vCPUs (AMD EPYC, Intel Xeon)."]}